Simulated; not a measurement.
{"formula": "ZnIrTaO6", "space_group": "P4_2nm", "property": "band gap", "method": {"name": "HSE06, without phonons or spin–orbit coupling", "program": "The DFT code (and the DFT code for the ground state's spin–orbit coupling)", "known_error": "In our one test on a magnet of a 4d or 5d metal HSE06's gap was about 2 eV wider than the measured one, and in 44 magnetic insulators of 3d metals it missed by 0.7 eV on average."}, "notes": ["Whether the gap is direct is judged in the zone of the magnetic cell, which is twice as large as the crystal's primitive cell and folds its bands.", "Spin–orbit coupling, which is left out, may change this gap.", "An atomic sphere holds only a third to three quarters of a 4d or 5d ion's spin.", "The remaining notes are on the crystal's structure and ground state.", "The magnetic orders were compared without spin–orbit coupling, which is strong on Ir, and can change which is lowest.", "r²SCAN can choose the wrong magnetic order, or give one to a crystal that really has none."], "caution": "Some of these results are doubtful; see the notes after them.", "values": {"band_gap_eV": 1.51, "gap_type": "indirect", "least_direct_gap_eV": 1.57, "band_gap_with_spin_orbit_eV": null, "sizes_of_the_largest_moments_within_atomic_spheres_μB": {"Ir": 0.85, "O": 0.16}}, "structure": {"cell": {"a": 4.644, "c": 9.282}, "sites": [["Zn", "2a", 0, 0, 0], ["Ir", "2a", 0, 0, 0.3325], ["Ta", "2a", 0, 0, 0.6649], ["O", "4c", 0.1905, 0.1905, 0.4996], ["O", "4c", 0.1996, 0.1996, 0.1742], ["O", "4c", 0.2091, 0.2091, 0.823]], "relaxed_in": "r²SCAN", "starting_structure": "a calculated one from the Alexandria database"}, "ground_state": {"method": "r²SCAN", "program": "The DFT code, and the DFT code for spin–orbit coupling, in r²SCAN's locally collinear form", "energy_above_hull_meV_per_atom": 70, "band_gap_eV": 0.32, "band_gap_with_spin_orbit_eV": 0.36, "magnetic_order": "antiferromagnetic"}, "notes_on_the_results": {"notes": ["HSE06 can hold up moments and open a false gap in a compound of a 4d or 5d metal that is really a metal, as many ruthenates and molybdates are.", "HSE06 with spin–orbit coupling isn't set up here for magnets. The change that the coupling makes in r²SCAN would leave a gap of 1.54 eV, but what it does to this partly filled shell there needn't hold in HSE06.", "The remaining notes are on the crystal's structure and ground state.", "By the formula's charges, its Ir has four 5d electrons, and in an octahedron spin–orbit coupling usually leaves such an ion with no moment (J = 0). So the real crystal may well have no moments on Ir, and no order of them. In our tests K₂OsBr₆ and Ba₂YIrO₆ kept their moments even with the coupling, though both are really non-magnetic (Warzanowski et al., doi:10.1103/PhysRevB.108.125120, 2023; and Hammerath et al., arXiv:1707.06027, 2017).", "The two runs' gaps are 0.36 eV with the coupling and 0.34 eV without it. The gap with the coupling is given as it stands, so its difference from the ground state's own gap includes the change of PAW data.", "With spin–orbit coupling, Ir's spin density can point many ways within each atom, and r²SCAN has no unique form for that. The run with it takes the locally collinear form, which follows the spin's direction at each point. The gap and Ir's spin can depend strongly on that choice, and on the code. The projected form, which is the DFT code's default and takes only the spin along one axis, tends to give narrower gaps, and the multicollinear form wider ones. None is known to be the most accurate."]}, "run_times": {"this_property": ["HSE06 single point with band energies, 2 runs (36 atoms, 32 k-points, spin-polarised): 55 s (bands at 1 k-point) and 80 s (bands at 3 k-points) on 32 vCPUs (AMD EPYC)."]}}